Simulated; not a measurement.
{"material": "amorphous Sn₅₂Zn₃₅W₁₃ oxide", "family": "amorphous oxide semiconductors", "design": {"base": "Sn", "second": "W", "second_percent": 13, "third": "Zn", "third_percent": 35, "fourth": null, "fourth_percent": 0}, "nominal_atomic_percent": {"O": 64.03, "Sn": 18.71, "W": 4.68, "Zn": 12.59}, "method": "One cell of this glass, which learned potentials quenched from the melt and DFT then relaxed. One cell's values scatter about the glass's. Springs kept the hot anions from pairing. So fast a quench leaves more disorder than a real glass has, and the composition may really crystallise or unmix. VASP then calculated the cells in r²SCAN+rVV10 at one k-point, without spin. A cell counts as relaxed if no force is over 0.15 eV/Å. A learned potential proposes how the ions follow a strain or a field, and directions in which it slides are pinned. That can leave one cell's modulus a fifth too high. The moduli are Voigt's averages, an upper bound. Neighbours are counted within 1.32 times the cation's usual distance to its three nearest anions, and their means are over the cations. The mean bond length averages each kind of bond's median. The formation energy is from the elements' crystals and molecules, whose runs had their own cutoff and k-meshes, with no correction. The electrons' responses are plain r²SCAN's. The spectrum is of independent electrons on a finer mesh, with the empty bands raised by HSE06's shift. Tauc's line is fitted where α is 30,000 to 200,000 per cm, and no gap is given where it ends well below the cells' lowest transitions. The index is at 633 nm, from ε∞ in a finite field, with that spectrum's dispersion.", "check_against_measurements": {"summary": "Against measurements on dense films and bulk glasses of oxides and oxynitrides, this method's mean error, and its root-mean-square error in a change, were: density 1% low and 5% (45 cases); Young's modulus 18% low and 21% (29 cases); index 1% high and 3% (34 cases); dielectric constant κ 3% low and 37% (76 cases); Tauc gap 13% low and 23% (31 cases, and 1 with no value). Over amorphous materials of all sorts, they were 1% high and 2% for 50 bond lengths, and 1% high and 13% for 53 coordination numbers. No formation energy or thermal conductivity was compared.", "properties": {"density": {"bar": "met", "least_change_taken_as_resolved": "12%"}, "Young's modulus": {"bar": "missed, with an error in a change of 21% (23% among films), against a bar of 11% and 64% for predicting no change", "least_change_taken_as_resolved": "26%"}, "refractive index": {"bar": "missed, with an error in a change of 4.1% among films, against a bar of 3.5% and 19% for predicting no change", "least_change_taken_as_resolved": "7%"}, "dielectric constant κ": {"bar": "missed, with an error in a change of 37% (45% among films), against a bar of 15% and 90% for predicting no change", "least_change_taken_as_resolved": "57%"}, "mean bond length": {"bar": "missed, with an error in a change of 2.7% among films, against a bar of 2% and 22% for predicting no change", "least_change_taken_as_resolved": "4%"}, "mean coordination number": {"bar": "missed, with an error in a change of 13% (15% among films), against a bar of 10% and 69% for predicting no change", "least_change_taken_as_resolved": "17%"}}}, "atoms_in_the_cell": {"O": 66, "Sn": 19, "W": 5, "Zn": 13}, "density_g_per_cm3": 6.599, "youngs_modulus_gpa": 104.008, "mean_coordination": 5.351, "mean_bond_length_angstrom": 2.014, "formation_energy_ev_per_atom": -1.817, "bulk_modulus_gpa": 101.77, "shear_modulus_gpa": 39.11, "failures": [], "structure_from_the_learned_potential": {"cubic_cell_side_angstrom": 10.866, "positions_angstrom": {"O": [[6.309, 5.209, 3.658], [2.27, 7.415, 7.57], [9.804, 0.76, 8.91], [8.299, 8.979, 9.591], [5.087, 2.386, 3.699], [8.36, 5.247, 5.63], [0.416, 1.861, 5.995], [3.005, 0.934, 5.227], [6.979, 9.19, 7.254], [8.235, 2.445, 10.59], [10.793, 9.921, 0.245], [9.732, 8.804, 3.133], [1.335, 9.39, 5.271], [10.49, 7.182, 6.078], [0.974, 2.524, 8.642], [9.695, 9.597, 6.869], [7.167, 1.18, 3.039], [7.228, 10.066, 4.695], [2.154, 9.272, 2.24], [0.861, 0.534, 3.163], [1.509, 10.365, 8.079], [3.25, 0.933, 2.287], [1.469, 4.993, 9.056], [9.828, 4.109, 7.784], [2.708, 6.358, 4.979], [5.729, 0.831, 5.937], [0.953, 3.266, 3.379], [4.554, 10.023, 3.886], [8.234, 1.359, 7.006], [6.773, 6.197, 9.93], [5.906, 3.518, 6.115], [8.624, 6.52, 7.933], [9.721, 1.834, 2.085], [0.73, 3.821, 0.738], [9.301, 5.6, 2.861], [5.685, 5.059, 0.81], [1.676, 1.091, 0.349], [6.224, 3.501, 9.247], [3.604, 3.214, 9.978], [0.861, 6.925, 0.385], [7.953, 10.835, 0.912], [5.731, 6.432, 7.136], [6.605, 7.822, 1.763], [7.448, 3.572, 1.858], [5.028, 10.074, 1.24], [5.125, 7.754, 4.933], [4.112, 9.129, 6.963], [8.824, 2.832, 4.637], [3.349, 3.991, 2.152], [3.631, 4.835, 7.581], [4.111, 7.198, 1.612], [0.427, 4.818, 5.553], [9.22, 7.164, 0.863], [3.919, 0.409, 9.768], [2.988, 3.768, 5.013], [7.944, 7.559, 4.591], [5.539, 8.331, 10.014], [3.275, 2.256, 7.422], [1.243, 5.889, 2.839], [2.685, 8.893, 10.254], [6.634, 0.321, 9.337], [9.382, 0.326, 4.609], [5.737, 1.948, 0.956], [3.831, 6.262, 9.96], [0.135, 7.774, 8.776], [9.393, 4.851, 10.635]], "Sn": [[5.618, 9.641, 5.783], [2.446, 10.39, 3.954], [3.048, 10.398, 0.623], [8.206, 10.508, 8.228], [7.433, 4.407, 10.679], [10.612, 5.502, 1.34], [10.547, 1.855, 4.093], [10.06, 2.142, 7.49], [4.381, 2.387, 5.637], [0.734, 8.709, 7.07], [8.325, 7.388, 2.626], [5.248, 0.681, 2.586], [3.886, 7.075, 6.509], [1.999, 2.576, 1.702], [10.04, 8.288, 10.373], [7.573, 1.263, 5.08], [9.066, 9.218, 5.003], [5.351, 1.773, 9.833], [5.328, 3.963, 2.45]], "W": [[8.108, 1.678, 1.359], [5.15, 6.813, 0.082], [2.65, 3.68, 8.561], [1.757, 4.909, 4.399], [9.607, 5.712, 6.747]], "Zn": [[10.861, 10.011, 2.125], [10.821, 3.892, 9.77], [0.638, 0.343, 9.747], [5.123, 8.251, 2.966], [1.927, 7.002, 9.52], [1.936, 0.86, 6.815], [5.698, 4.537, 7.686], [2.174, 7.357, 1.773], [6.98, 7.597, 8.465], [6.521, 6.299, 5.252], [8.09, 4.333, 3.695], [3.429, 9.699, 8.652], [6.627, 9.735, 10.84]]}}, "structure_relaxed_by_dft": {"cubic_cell_side_angstrom": 10.853, "positions_angstrom": {"O": [[6.305, 5.235, 3.635], [2.263, 7.396, 7.558], [9.792, 0.761, 8.898], [8.285, 8.969, 9.582], [5.08, 2.395, 3.689], [8.363, 5.23, 5.619], [0.422, 1.864, 5.993], [2.994, 0.948, 5.226], [6.971, 9.187, 7.236], [8.259, 2.461, 10.571], [10.786, 9.903, 0.244], [9.712, 8.788, 3.127], [1.347, 9.354, 5.257], [10.466, 7.202, 6.045], [0.992, 2.516, 8.614], [9.684, 9.593, 6.872], [7.163, 1.174, 3.033], [7.227, 10.043, 4.683], [2.167, 9.267, 2.248], [0.867, 0.538, 3.155], [1.513, 10.346, 8.071], [3.255, 0.954, 2.276], [1.458, 4.987, 9.035], [9.802, 4.107, 7.791], [2.708, 6.349, 4.97], [5.725, 0.836, 5.922], [0.947, 3.269, 3.375], [4.548, 10.024, 3.888], [8.216, 1.361, 6.994], [6.778, 6.204, 9.928], [5.901, 3.545, 6.088], [8.613, 6.528, 7.917], [9.691, 1.836, 2.098], [0.728, 3.817, 0.726], [9.279, 5.578, 2.851], [5.662, 5.043, 0.788], [1.665, 1.09, 0.349], [6.232, 3.489, 9.231], [3.591, 3.209, 10.008], [0.858, 6.911, 0.379], [7.96, 10.806, 0.895], [5.731, 6.428, 7.132], [6.592, 7.818, 1.739], [7.426, 3.567, 1.855], [5.018, 10.059, 1.242], [5.105, 7.744, 4.924], [4.112, 9.106, 6.964], [8.821, 2.824, 4.647], [3.337, 4.0, 2.172], [3.635, 4.842, 7.577], [4.102, 7.176, 1.615], [0.417, 4.821, 5.564], [9.209, 7.163, 0.869], [3.901, 0.405, 9.759], [2.977, 3.761, 5.028], [7.918, 7.543, 4.583], [5.513, 8.321, 9.982], [3.324, 2.254, 7.443], [1.239, 5.884, 2.838], [2.677, 8.874, 10.257], [6.623, 0.32, 9.326], [9.388, 0.31, 4.618], [5.763, 1.924, 0.941], [3.814, 6.249, 9.942], [0.124, 7.747, 8.751], [9.38, 4.869, 10.616]], "Sn": [[5.61, 9.628, 5.773], [2.443, 10.386, 3.958], [3.034, 10.389, 0.628], [8.193, 10.498, 8.219], [7.428, 4.41, 10.667], [10.601, 5.496, 1.337], [10.542, 1.848, 4.097], [10.038, 2.144, 7.479], [4.384, 2.392, 5.633], [0.736, 8.703, 7.06], [8.301, 7.368, 2.623], [5.243, 0.682, 2.585], [3.881, 7.055, 6.501], [1.993, 2.582, 1.693], [10.027, 8.273, 10.354], [7.575, 1.248, 5.066], [9.064, 9.186, 5.003], [5.335, 1.768, 9.809], [5.32, 3.976, 2.45]], "W": [[8.087, 1.668, 1.344], [5.136, 6.801, 0.08], [2.654, 3.681, 8.566], [1.75, 4.901, 4.394], [9.608, 5.713, 6.738]], "Zn": [[10.841, 9.997, 2.124], [10.79, 3.881, 9.751], [0.638, 0.344, 9.732], [5.113, 8.244, 2.958], [1.924, 6.985, 9.507], [1.952, 0.882, 6.842], [5.705, 4.536, 7.687], [2.164, 7.355, 1.775], [6.973, 7.598, 8.453], [6.516, 6.276, 5.26], [8.083, 4.313, 3.7], [3.444, 9.667, 8.654], [6.619, 9.7, 10.834]]}}, "run_times": ["melt and quench on the learned potential PET-MAD-S 1.6 (with VASP's single points, to correct its pressure), 6 runs (97 to 103 atoms): 2,239 to 4,093 s each on 16 vCPUs (AMD EPYC, Intel Xeon).", "r²SCAN+rVV10 relaxation in VASP, 6 runs (97 to 103 atoms): 701 to 4,684 s each on 16 vCPUs (AMD EPYC, Intel Xeon).", "r²SCAN response to a field in VASP, 4 runs (97 to 103 atoms): 1,435 to 3,491 s each on 16 vCPUs (AMD EPYC, Intel Xeon).", "r²SCAN+rVV10 force constants in VASP, 4 runs (97 to 103 atoms): 1,844 to 2,873 s each on 16 vCPUs (AMD EPYC).", "r²SCAN+rVV10 elastic constants in VASP, 6 runs (97 to 103 atoms): 2,236 to 7,386 s each on 16 vCPUs (AMD EPYC, Intel Xeon).", "HSE06 levels in VASP, 4 runs (97 to 103 atoms): 238 to 402 s each on 16 vCPUs (AMD EPYC, Intel Xeon).", "r²SCAN optical spectrum in VASP, 4 runs (97 to 103 atoms): 1,556 to 2,175 s each on 16 vCPUs (AMD EPYC, Intel Xeon)."]}